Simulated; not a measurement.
{"formula": "Na3RaAs2", "space_group": "Immm", "property": "spin–orbit splittings at the band edges", "method": {"name": "r²SCAN with spin–orbit coupling", "program": "dft", "known_error": "In our tests on 11 semiconductors with no atom heavier than tellurium, r²SCAN's split-off energies were typically 5% under the measured ones (in Carrier and Wei, arXiv:cond-mat/0403409), while its gaps are usually too narrow, and its spin splittings have had only one test against measurement (Sakano et al., arXiv:1205.3005)."}, "notes": ["The bands, and so the gap, were made self-consistent with spin–orbit coupling, with no atom moved.", "The crystal has an inversion, which with time reversal keeps every level twofold, so no band's spins are split.", "Coordinates of k are in the reciprocal axes of the conventional cell.", "The remaining notes are on the crystal's structure and ground state.", "Nearly all the compounds of Ra from which the hull is built are copies of like elements' compounds, so a missing competing phase is likelier than usual.", "The gap in r²SCAN+rVV10 is typically 20 to 30% too narrow, by our tests."], "values": {"r²SCAN_gap_without_the_coupling_eV": 1.14, "r²SCAN_gap_with_the_coupling_eV": 1.07, "valence_top_at": "near k = (0, 0.34, 0)", "conduction_bottom_at": "near k = (0, 0.26, 0)", "valence_spin_splitting_meV": 0, "valence_spin_splitting_coefficient_α_eV_Å": 0, "conduction_spin_splitting_meV": 0, "conduction_spin_splitting_coefficient_α_eV_Å": 0}, "structure": {"cell": {"a": 4.839, "b": 8.993, "c": 15.418}, "sites": [["Na", "4g", 0, 0.34, 0], ["Na", "8l", 0, 0.1831, 0.341], ["Ra", "4i", 0, 0, 0.1391], ["As", "4h", 0, 0.3612, 0.5], ["As", "4j", 0.5, 0, 0.3124]], "relaxed_in": "r²SCAN+rVV10", "starting_structure": "a guess, made by putting other elements into another crystal's structure, with its cell estimated from like compounds, by learned potentials and a fit to DFT's volumes"}, "ground_state": {"method": "r²SCAN+rVV10", "program": "dft", "energy_above_hull_meV_per_atom": 40, "magnetic_order": "none"}, "notes_on_the_results": {"notes": ["Without the coupling, neither edge is a threefold level that lies clear of the other bands, so no split-off energy is given."]}, "run_times": {"this_property": ["r²SCAN single point, 2 runs (12 atoms): 16 s (45 k-points) and 39 s (120 k-points) on 4 vCPUs (Intel Xeon).", "r²SCAN single point with band energies, 3 runs (12 atoms, 45 k-points): from 25 s (bands at 19 k-points) to 41 s (bands at 43 k-points) on 4 vCPUs (Intel Xeon), summing to 96 s.", "r²SCAN+SOC single point with band energies (12 atoms, 45 k-points, with a search for the band edges over many further k-points): 2.5 min on 16 vCPUs (AMD EPYC).", "Together these used 51 vCPU-minutes."]}}